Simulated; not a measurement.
{"series": "Ir(cod)* → Ir(cyclo[CH2CH2CHCHCH2CHCHCH])* + H* (cod is 1,5-cyclooctadiene, C8H12), on the clean faces of conductors", "what_changes": "the face", "about": "These values are gathered from the members' own records, and the series may have further members that aren't given here. A pair of members is compared in the methods that have both. The methods disagree on it if two put it in opposite orders, each by more than any stated margin, and it's otherwise too close to tell if one is within that margin. Signs are counted likewise. A percentage is null where the mean size is within the margin. Agreement between methods doesn't show that they're right.", "quantities": [{"quantity": "the reaction's energy, in eV", "methods_and_checks": ["Plane-wave PAW DFT. rev-vdW-DF2 made the structures and vibrations, from starts that learned potentials proposed, and r²SCAN+rVV10, optB88-vdW and RPBE are single points on those structures. optB88-vdW is close kin to rev-vdW-DF2, so their agreement shows little, and RPBE has no dispersion, so it binds large fragments too weakly. A star marks what is adsorbed. Each fragment is alone in its cell on a clean face, where a film that grows is crowded and rough. Energies are electronic, with no zero-point energy unless they say so. Against 9 binding energies of H, O and small molecules on Ru, Rh and Ir, derived from measurements, the mean absolute error was 0.33 eV (29% of the mean size) in rev-vdW-DF2, 0.49 (43%) in r²SCAN+rVV10, 0.33 (29%) in optB88-vdW and 0.29 (25%) in RPBE. In rev-vdW-DF2, all of them were too strong. RPBE's error is mostly that of NH₃ and two alkanes, which it binds too weakly or not at all. In rev-vdW-DF2, 7 differences between them of over 0.2 eV (0.61 on average) were 25% off, and 100% had the right sign. So rev-vdW-DF2 missed our pass mark (0.2 eV and 25%, with differences under 50% off and 85% right in sign). Trends between faces are barely tested. No measured case had a halogen, a precursor or a large ligand, or was on Mo or a compound. In all 26 whole reactions that were checked against tabulated enthalpies (of metal halides, carbonyls and RuO₄), all four methods put the way from the gaseous precursor to the film too far uphill, by a mean 1.6 to 1.9 eV a molecule (47% to 57% of the mean size). Their spread doesn't show this error, and how it's shared among the steps is unknown."], "members": [{"member": "Ir(100)", "rev-vdW-DF2": -0.08, "r²SCAN+rVV10": -0.19, "optB88-vdW": 0.0, "RPBE": 0.09}, {"member": "IrAl(110)", "rev-vdW-DF2": 0.12, "r²SCAN+rVV10": 0.05, "optB88-vdW": 0.21, "RPBE": 0.26}], "agreement": {"margin": 0.05, "all methods but RPBE": {"on_each_member's_sign": {"agree": 0, "disagree": 0, "too_close_to_tell": 2}, "on_each_pair's_order": {"agree": 1, "disagree": 0}}, "all methods": {"on_each_member's_sign": {"agree": 0, "disagree": 1, "too_close_to_tell": 1}, "on_each_pair's_order": {"agree": 1, "disagree": 0}}, "r²SCAN+rVV10 against rev-vdW-DF2": {"on_each_member's_sign": {"agree": 1, "disagree": 0, "too_close_to_tell": 1}, "on_each_pair's_order": {"agree": 1, "disagree": 0}, "mean_difference": -0.09, "mean_absolute_difference_as_percent_of_the_mean_size": 90.0, "mean_absolute_difference_in_changes_between_members_as_percent_of_their_mean_size": 20.0}, "optB88-vdW against rev-vdW-DF2": {"on_each_member's_sign": {"agree": 1, "disagree": 0, "too_close_to_tell": 1}, "on_each_pair's_order": {"agree": 1, "disagree": 0}, "mean_difference": 0.085, "mean_absolute_difference_as_percent_of_the_mean_size": 85.0, "mean_absolute_difference_in_changes_between_members_as_percent_of_their_mean_size": 5.0}, "RPBE against rev-vdW-DF2": {"on_each_member's_sign": {"agree": 1, "disagree": 1}, "on_each_pair's_order": {"agree": 1, "disagree": 0}, "mean_difference": 0.155, "mean_absolute_difference_as_percent_of_the_mean_size": 155.0, "mean_absolute_difference_in_changes_between_members_as_percent_of_their_mean_size": 15.0}}}, {"quantity": "the barrier, as the rise from the reactants to the highest of them, the top and the products, in eV", "methods_and_checks": ["Plane-wave PAW DFT. rev-vdW-DF2 made the structures and vibrations, from starts that learned potentials proposed, and r²SCAN+rVV10, optB88-vdW and RPBE are single points on those structures. optB88-vdW is close kin to rev-vdW-DF2, so their agreement shows little, and RPBE has no dispersion, so it binds large fragments too weakly. A star marks what is adsorbed. Each fragment is alone in its cell on a clean face, where a film that grows is crowded and rough. Energies are electronic, with no zero-point energy unless they say so. Against 15 barriers of small molecules on Ru, Rh, Ir and NiAl, derived from measurements (three are those of functionals that match molecular beams, one of them RPBE), the mean absolute error was 0.41 eV (46% of the mean size) in rev-vdW-DF2, 0.50 (55%) in r²SCAN+rVV10, 0.35 (39%) in optB88-vdW and 0.16 (18%) in RPBE. On average rev-vdW-DF2 put the 7 from the gas 0.56 eV (77%) too low, the 5 splittings on the surface 0.29 eV (31%) too low and the 3 recombinations 0.28 eV (22%) too high. In rev-vdW-DF2, 29 differences between them of over 0.2 eV (0.87 on average) were 58% off, and 86% had the right sign. So rev-vdW-DF2 missed our pass mark (0.2 eV and 25%, with differences under 50% off and 85% right in sign). RPBE met it. Trends between faces are barely tested. No measured case had a halogen, a precursor or a large ligand, or was on Mo or a silicide. In all 26 whole reactions that were checked against tabulated enthalpies (of metal halides, carbonyls and RuO₄), all four methods put the way from the gaseous precursor to the film too far uphill, by a mean 1.6 to 1.9 eV a molecule (47% to 57% of the mean size). Their spread doesn't show this error, and how it's shared among the steps is unknown."], "members": [{"member": "Ir(100)", "rev-vdW-DF2": 0.97, "r²SCAN+rVV10": 0.98, "optB88-vdW": 1.04, "RPBE": 1.19}, {"member": "IrAl(110)", "rev-vdW-DF2": 1.08, "r²SCAN+rVV10": 1.11, "optB88-vdW": 1.17, "RPBE": 1.33}], "agreement": {"margin": 0.05, "all methods but RPBE": {"on_each_member's_sign": {"agree": 2, "disagree": 0}, "on_each_pair's_order": {"agree": 1, "disagree": 0}}, "all methods": {"on_each_member's_sign": {"agree": 2, "disagree": 0}, "on_each_pair's_order": {"agree": 1, "disagree": 0}}, "r²SCAN+rVV10 against rev-vdW-DF2": {"on_each_member's_sign": {"agree": 2, "disagree": 0}, "on_each_pair's_order": {"agree": 1, "disagree": 0}, "mean_difference": 0.02, "mean_absolute_difference_as_percent_of_the_mean_size": 2.0, "mean_absolute_difference_in_changes_between_members_as_percent_of_their_mean_size": 18.2}, "optB88-vdW against rev-vdW-DF2": {"on_each_member's_sign": {"agree": 2, "disagree": 0}, "on_each_pair's_order": {"agree": 1, "disagree": 0}, "mean_difference": 0.08, "mean_absolute_difference_as_percent_of_the_mean_size": 7.8, "mean_absolute_difference_in_changes_between_members_as_percent_of_their_mean_size": 18.2}, "RPBE against rev-vdW-DF2": {"on_each_member's_sign": {"agree": 2, "disagree": 0}, "on_each_pair's_order": {"agree": 1, "disagree": 0}, "mean_difference": 0.235, "mean_absolute_difference_as_percent_of_the_mean_size": 22.9, "mean_absolute_difference_in_changes_between_members_as_percent_of_their_mean_size": 27.3}}}]}